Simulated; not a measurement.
{"formula": "Ti6FeZn", "space_group": "I4/mmm", "property": "optical response and colour of a metal", "method": {"name": "r²SCAN", "program": "dft", "known_error": "In our tests on 21 metals, its reflectance near 633 nm missed the measured one by 4 percentage points in the median, but by 19 to 28 in copper, TiN and AuAl₂, and in an earlier test by 38 in VN."}, "notes": ["The spectrum is that of independent particles, without local fields or spin–orbit coupling. The free electrons' damping isn't calculated, but taken as 0.1 eV. The transitions between bands are smeared by 0.1 eV, and their lifetimes, which would smooth peaks and dips, are left out.", "A reflectance is a flat surface's at normal incidence, and the colour is that of its mirror reflection in daylight. They and ε are means over polarisations. The film is free-standing and has that mean ε, and the sunlight is AM1.5G. The sphere is far smaller than the wavelength, and a value for a range is a mean over photon energy. The dip is the lowest clear local minimum from 390 to 750 nm, and its place is only rough.", "These are the figures of the magnetic order that is given, and can change much with that order. The plasma energy and colour can be far off if the moments are false.", "The lowest plasmon is taken as the first energy at which ε₁ rises through zero with an ε₂ under 2, or under 5 if that zero is sharp. The strongest peak of energy loss can lie far higher. Over 8 eV ε₁ often grazes zero, so the plasmon can be many eV wide, and another zero could have counted. Its energy hasn't been tested against measurement.", "The remaining notes are on the crystal's structure and ground state.", "r²SCAN puts the magnetic metals Cr, Fe and Co too low in energy beside many of their compounds, so one that has been made can seem unstable, most of all where that element is among its competing phases.", "r²SCAN can give a metal moments that are too large, or that the real one lacks, and can choose the wrong order."], "caution": "The crystal's structure or ground state is in some doubt; see the notes after the results.", "structure": {"cell": {"a": 4.233, "c": 14.137}, "sites": [["Ti", "4e", 0, 0, 0.249], ["Ti", "8g", 0, 0.5, 0.1135], ["Fe", "2a", 0, 0, 0], ["Zn", "2b", 0, 0, 0.5]], "relaxed_in": "r²SCAN", "starting_structure": "a calculated one from the Alexandria database"}, "values": {"unscreened_plasma_energy_of_free_electrons_eV": 3.05, "least_unscreened_plasma_energy_over_polarisations_eV": 2.28, "polarisation_of_plasmon_and_onset": "across c", "lowest_plasmon_eV": 16.55, "interband_onset_eV": null, "reflectance_percent": {"450 nm": 53, "550 nm": 53, "633 nm": 55, "650 nm": 55}, "permittivity_at_633_nm": {"ε1": -0.52, "ε2": 21}, "dip_in_reflectance": {"wavelength_nm": 480, "reflectance_percent": 52}, "interband_ε2": {"0.5 eV": 69, "0.75 eV": 59, "1 eV": 43, "1.25 eV": 36, "1.5 eV": 28, "2 eV": 20, "3 eV": 18, "5 eV": 5.8}, "plasmonic_quality_−ε1/ε2_at_633_nm": 0.03, "colour_CIELAB": {"L*": 78, "a*": 1, "b*": 1, "C*": 1}, "sunlight_absorbed_by_an_opaque_piece_percent": 40, "daylight_through_a_10_nm_film_percent": 22, "width_of_hyperbolic_range_eV": 0.0, "absorption_of_a_small_sphere_in_water_um2_per_um3": {"400 to 700 nm": 13, "700 to 1350 nm": 4.6}, "mean_interband_ε2_from_800_to_2500_nm": 46}, "ground_state": {"method": "r²SCAN", "program": "dft", "energy_above_hull_meV_per_atom": 71, "magnetic_order": "ferrimagnetic", "kind_of_order_is_decided_in_this_method": false}, "notes_on_the_results": {"notes": ["The free electrons' plasma energy is 3.05 eV (3.4 across c and 2.3 along c). The plasmon is given for light polarised across c, where the crystal conducts best. That polarisation's ε₁ first rises through zero at 1.02 eV, but with an ε₂ of 40 that is too damped to count as a plasmon. The lowest zero that is sharp, or has little loss, is the plasmon at 16.55 eV.", "Up to 8 eV, the mean ε₂ of the transitions between bands has a local peak of 4.9 at 6.8 eV. For light polarised across c, the ε₂ of the transitions between bands is already over 1 at 0.3 eV, the lowest energy that is looked at, so no onset is given. A clear window, in which it stays under 1 just above the plasmon, is looked for only where the plasmon lies under 5 eV.", "At 633 nm, by axis, ε is −1.1 + 21i across c and 0.64 + 20i along c.", "The absorption of a small sphere of it in water has no strong, clear peak between 0.5 and 5 eV, but rises to 79 μm² per μm³ by 5 eV. The sphere's plasmon needs ε₁ near −3.5 and a small ε₂.", "From 0.3 eV, the lowest energy that is looked at, to 0.65 eV, ε₁ is negative for one polarisation and positive for another, and that is the widest of several such stretches. But to count as hyperbolic it has to be larger in size than ε₂ in both, and no such range is 0.05 eV wide. Within that stretch it comes nearest at 0.48 eV, where ε is −23 + 68i across c and 23 + 95i along c.", "The remaining notes are on the crystal's structure and ground state.", "The magnetic order is undecided, since the lowest states are too close to rank with confidence."]}, "run_times": {"this_property": ["r²SCAN single point with independent-particle optics (8 atoms, 784 k-points, 392-point k-mesh for the optics, 126 bands, k·p interpolation between the k-points, spin-polarised): 3.2 min on 4 vCPUs (Intel Xeon)."]}}